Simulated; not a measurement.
{"step": "PH2* → PH* + H*", "face": "Mo₅Si₃(110)", "about": "Part of a network of reactions for the thermal atomic layer deposition of Mo5Si3 on itself. The slab was cut from the crystal at rev-vdW-DF2's lattice (a = 9.661, c = 4.905 Å), and is 6.8 Å thick, with its lowest 39% of atoms held and Si outermost. In rev-vdW-DF2 it had the lowest surface energy of 18 endings of 3 low-index faces that aren't polar, each in its smallest cell, at chemical potentials midway between those of the film's equilibria with its two neighbouring solids. In rev-vdW-DF2's tests of this slab with Cl, CO and an adatom, a finer k-mesh than the energies' moved an energy of adsorption by up to 0.01 eV (0.7%), a wider cell (where the site was the same) by 0.010 eV (0.5%), and more held layers by 0.11 eV (5.8%), where the percentages are of those energies' mean size.", "method": "Plane-wave PAW DFT in our DFT code. rev-vdW-DF2 made the structures and vibrations, from starts that learned potentials proposed, and r²SCAN+rVV10, optB88-vdW and RPBE are single points on those structures. optB88-vdW is close kin to rev-vdW-DF2, so their agreement shows little, and RPBE has no dispersion, so it binds large fragments too weakly. A star marks what is adsorbed. Each fragment is alone in its cell on a clean face, where a film that grows is crowded and rough. Energies are electronic, with no zero-point energy unless they say so. The slab is Mo30Si24, with its lowest 21 atoms held, in a cell of 1.01 nm² by 22.5 Å, with a dipole correction. Its k-mesh is 2×2 shifted for structures and 3×3 for energies, which are extrapolated from a Gaussian smearing of 0.2 eV. Each energy had a search for lower electronic states. rev-vdW-DF2's also tested for a magnet, and the other methods have spin only where it found one. Wavenumbers are with the slab held still, so by the reduced mass the stretch of a bond to one of its atoms is too low, by up to about half where that atom is much the lighter. Reactants and products are each at their lowest found, and apart, from runs that aren't among those timed here. Atoms count as bonded within 1.22 times the sum of their covalent radii plus 0.1 Å, and hollows of different stacking aren't told apart.", "search": "The learned potential PET-MAD began 18 scans and 40 guesses with the bonds half made, and refined the lowest, which it also tried at 24 other places. Another learned potential climbed from 32 copies of the lowest tops. DFT tried 3 of the lowest paths, and a lower one may exist. Moves between sites and conformers are taken to be faster than the step. One calculator jumped between all these structures, which is the likely cause of any warning on its trajectory's energy.", "known_errors": ["Against 15 barriers of small molecules on Ru, Rh, Ir and NiAl, derived from measurements (three are those of functionals that match molecular beams, one of them RPBE), the mean absolute error was 0.41 eV (46% of the mean size) in rev-vdW-DF2, 0.50 (55%) in r²SCAN+rVV10, 0.35 (39%) in optB88-vdW and 0.16 (18%) in RPBE. On average rev-vdW-DF2 put the 7 from the gas 0.56 eV (77%) too low, the 5 splittings on the surface 0.29 eV (31%) too low and the 3 recombinations 0.28 eV (22%) too high. In rev-vdW-DF2, 29 differences between them of over 0.2 eV (0.87 on average) were 58% off, and 86% had the right sign. So rev-vdW-DF2 missed our pass mark (0.2 eV and 25%, with differences under 50% off and 85% right in sign). RPBE met it. Trends between faces are barely tested. No measured case had a halogen, a precursor or a large ligand, or was on Mo or a silicide.", "A random 162 steps were searched again on PET-MAD alone, about three times as hard and from another seed. In rev-vdW-DF2 its top was over 0.1 eV lower (about 14% of a typical barrier) in 24, and that much higher in 11. Only 10 of the lower ones were converged saddles that lead to the products, and those were at most 0.5 eV lower.", "As a test of the program alone, VASP made r²SCAN+rVV10 single points on the same structures for 1099 steps of smaller fragments without spin. Its barriers differed from our DFT code's by a mean 0.004 eV (0.6% of their mean size), and by at most 0.03."], "outcome": "The top is a saddle that was converged on DFT's forces, with a negative curvature along its mode. DFT relaxations from its two sides gave the structures before and after it. Those could stop at 0.05 eV/Å, so either may be a shelf and no true minimum.", "top_above_the_reactants_eV": {"rev-vdW-DF2": 0.99, "r²SCAN+rVV10": 1.09, "optB88-vdW": 1.02, "RPBE": 1.04, "range": "0.10 eV, 10% of their mean size (0.10 eV without RPBE)"}, "reaction_energy_eV": {"rev-vdW-DF2": 0.07, "r²SCAN+rVV10": 0.04, "optB88-vdW": 0.12, "RPBE": 0.17, "range": "0.13 eV, of values near zero (0.08 eV without RPBE)", "signs": "agree"}, "rates": {"about": "By transition-state theory, at kT/h over the highest in free energy of the top and the two sides, with no tunnelling, diffusion or count of equivalent paths. Where two fragments meet, a constant is per site, and is to be multiplied by both coverages. The adsorbate's atoms vibrate harmonically on a rigid slab, with imaginary modes and those under 50 cm⁻¹ raised to that, which understates the entropy of what is loosely bound.", "°C": [200, 300, 400], "forward": {"rev-vdW-DF2_zero_point_change_to_the_top_eV": -0.12, "rev-vdW-DF2_prefactor_over_the_top_at_300_°C_per_s": "1.5e+13", "log10_rate_constant_per_s": {"rev-vdW-DF2": [3.9, 5.5, 6.7], "r²SCAN+rVV10": [2.7, 4.6, 5.9], "optB88-vdW": [3.5, 5.2, 6.5], "RPBE": [3.3, 5.0, 6.3], "range": [1.2, 0.9, 0.8], "range_without_RPBE": [1.2, 0.9, 0.8]}}, "backward": {"rev-vdW-DF2_zero_point_change_to_the_top_eV": -0.05, "rev-vdW-DF2_prefactor_over_the_top_at_300_°C_per_s": "2.6e+13", "log10_rate_constant_per_s": {"rev-vdW-DF2": [4.2, 5.8, 7.0], "r²SCAN+rVV10": [2.7, 4.6, 6.0], "optB88-vdW": [4.4, 6.0, 7.2], "RPBE": [4.6, 6.2, 7.3], "range": [1.9, 1.6, 1.3], "range_without_RPBE": [1.7, 1.4, 1.2]}}}, "in_rev-vdW-DF2": {"apart": {"PH2*": "P to 2 Mo", "H*": "H to 2 Mo", "PH*": "P to 2 Mo and 1 Si"}, "along_the_path": {"before": {"eV_against_the_top_on_the_structures_mesh": -0.3, "parting_P1–H3_Å": 1.5, "bonded": "P to 2 Mo; H to 1 Mo"}, "top": {"eV_against_the_top_on_the_structures_mesh": 0.0, "parting_P1–H3_Å": 1.99, "bonded": "P to 2 Mo; H to 1 Mo"}, "after": {"eV_against_the_top_on_the_structures_mesh": -0.03, "parting_P1–H3_Å": 2.33, "bonded": "P to 2 Mo; H to 1 Mo and 1 Si"}}, "at_the_top": {"bonds_to_the_slab_Å": {"P1–Mo(s)": [2.46, 2.53], "H3–Mo(s)": [1.8]}, "own_bonds_Å": {"P1–H2": 1.45}, "bader_charge_e": -0.57, "bader_charges_e": {"P1": 0.11, "H2": -0.44, "H3": -0.24}, "work_function_eV": {"clean": 4.92, "with_it": 4.96}, "d_band_centre_of_the_bonded_atoms_when_clean_eV": -0.32, "largest_move_of_a_slab_atom_Å": 0.19, "wavenumbers_cm-1": "547i 71 217 292 562 594 722 1525 2122", "structure_Å": "P1 0.00 0.00 1.22; H2 -1.04 0.93 1.62; H3 0.75 1.78 0.74; Mo(s) 1.13 0.97 -0.83; Mo(s) -0.74 -1.07 -0.87"}}, "run_times": ["a search for a fragment's poses with the learned potential PET-MAD (57 atoms): 94 s on 16 vCPUs (AMD EPYC).", "a search for a step's saddles with the learned potential PET-MAD (57 atoms): 633 s on 16 vCPUs (AMD EPYC).", "rev-vdW-DF2 search for a saddle and its ends in our DFT code, with the learned potential PET-MAD choosing the steps, 2 runs (57 atoms): 200 to 1,405 s each on 16 vCPUs (AMD EPYC, Intel Xeon).", "rev-vdW-DF2 relaxation of a slab in our DFT code (54 atoms): 20 s on 16 vCPUs (AMD EPYC).", "rev-vdW-DF2 single point on a slab in our DFT code, with a search for lower electronic states, 3 runs (54 to 57 atoms): 14 to 167 s each on 16 vCPUs (AMD EPYC, Intel Xeon).", "r²SCAN+rVV10 single point on a slab in our DFT code, with a search for lower electronic states, 2 runs (54 to 57 atoms): 74 to 105 s each on 16 vCPUs (AMD EPYC, Intel Xeon).", "optB88-vdW single point on a slab in our DFT code, with a search for lower electronic states, 2 runs (54 to 57 atoms): 19 to 32 s each on 16 vCPUs (AMD EPYC).", "RPBE single point on a slab in our DFT code, with a search for lower electronic states, 2 runs (54 to 57 atoms): 16 to 35 s each on 16 vCPUs (AMD EPYC).", "searches for saddles and their ends with a learned potential, and not DFT (57 atoms): 10 s on one shared H100.", "rev-vdW-DF2 force constants of an adsorbate by finite differences in our DFT code (57 atoms): 145 s on 16 vCPUs (AMD EPYC)."]}